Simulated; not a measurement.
{"formula": "Y6Bi3Sb2Te", "space_group": "C2/m", "property": "optical response and colour of a metal", "method": {"name": "r²SCAN+rVV10", "program": "dft", "known_error": "In our tests on 21 metals, its reflectance near 633 nm missed the measured one by 4 percentage points in the median, but by 19 to 28 in copper, TiN and AuAl₂, and in an earlier test by 38 in VN."}, "notes": ["The spectrum is that of independent particles, without local fields or spin–orbit coupling. The free electrons' damping isn't calculated, but taken as 0.1 eV. The transitions between bands are smeared by 0.1 eV, and their lifetimes, which would smooth peaks and dips, are left out.", "A reflectance is a flat surface's at normal incidence, and the colour is that of its mirror reflection in daylight. They and ε are means over polarisations. The film is free-standing and has that mean ε, and the sunlight is AM1.5G. The sphere is far smaller than the wavelength, and a value for a range is a mean over photon energy.", "The lowest plasmon is taken as the first energy at which ε₁ rises through zero with an ε₂ under 2, or under 5 if that zero is sharp. The strongest peak of energy loss can lie far higher."], "values": {"unscreened_plasma_energy_of_free_electrons_eV": 3.03, "least_unscreened_plasma_energy_over_polarisations_eV": 2.94, "polarisation_of_plasmon_and_onset": "none, as they are those of the mean ε", "lowest_plasmon_eV": 0.74, "interband_onset_eV": null, "width_of_clear_window_above_plasmon_eV": 0.05, "reflectance_percent": {"450 nm": 39, "550 nm": 39, "633 nm": 39, "650 nm": 39}, "permittivity_at_633_nm": {"ε1": 11, "ε2": 11}, "interband_ε2": {"0.5 eV": 0.58, "0.75 eV": 0.7, "1 eV": 3.2, "1.25 eV": 7.4, "1.5 eV": 8.7, "2 eV": 11, "3 eV": 12, "5 eV": 9.7}, "colour_CIELAB": {"L*": 69, "a*": 0, "b*": 1, "C*": 1}, "sunlight_absorbed_by_an_opaque_piece_percent": 62, "daylight_through_a_10_nm_film_percent": 34, "width_of_hyperbolic_range_eV": 0.0, "absorption_of_a_small_sphere_in_water_um2_per_um3": {"400 to 700 nm": 11, "700 to 1350 nm": 4.0}, "mean_interband_ε2_from_800_to_2500_nm": 4.2}, "structure": {"cell": {"a": 19.205, "b": 4.409, "c": 8.81, "beta": 103.2}, "sites": [["Y", "4i", 0.1683, 0, 0.0804], ["Y", "4i", 0.1688, 0, 0.5884], ["Y", "4i", 0.4981, 0, 0.245], ["Bi", "2a", 0, 0, 0], ["Bi", "4i", 0.3352, 0, 0.6665], ["Sb", "4i", 0.3337, 0, 0.1678], ["Te", "2c", 0, 0, 0.5]], "relaxed_in": "r²SCAN+rVV10", "starting_structure": "a calculated one from the Alexandria database"}, "ground_state": {"method": "r²SCAN+rVV10", "program": "dft", "energy_above_hull_meV_per_atom": 5, "magnetic_order": "none"}, "notes_on_the_results": {"notes": ["The free electrons' plasma energy is 3.03 eV (3.1 along b, 3.1 perpendicular to the ab plane and 2.9 along a). With the transitions between bands, the lowest plasmon lies at 0.74 eV, where the mean ε₁ rises through zero and ε₂, with the free electrons' part, is 2.8. With such a loss a zero counts only if its width is under a fifth of its energy, and this one's width is 0.10 eV, which depends on the assumed damping.", "Up to 8 eV, the mean ε₂ of the transitions between bands has a local peak of 12 at 3.2 eV. It is already over 1 at 0.3 eV, the lowest energy that is looked at, so no onset is given. But it falls under 1 higher up. Counting only energies below 5 eV, it stays there longest from 0.43 eV, and that stretch ends at 0.79 eV. It stays under 1 from the plasmon up to 0.79 eV, which is a clear window of 0.05 eV, less than the transitions are smeared by.", "Between 0.5 and 5 eV, a small sphere of it in water absorbs with its most prominent peak at 0.69 eV, where its cross-section for each volume is 23 μm² per μm³ and ε is −3.5 + 3.1i for the polarisation that absorbs most. By 5 eV that cross-section has risen further, to 53. The sphere's plasmon needs ε₁ near −3.5 and a small ε₂.", "From 4.64 eV to 4.73 eV, ε₁ is negative for one polarisation and positive for another. But to count as hyperbolic it has to be larger in size than ε₂ in both, and no such range is 0.05 eV wide. Within that stretch it comes nearest at 4.69 eV, where ε is −0.36 + 11i at 29° from a and 0.46 + 12i along b."]}, "run_times": {"this_property": ["r²SCAN+rVV10 single point with independent-particle optics (12 atoms, 200 k-points, 100-point k-mesh for the optics, 208 bands, k·p interpolation between the k-points): 79 s on 16 vCPUs (AMD EPYC)."]}}